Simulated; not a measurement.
{"formula": "Ti2NiIr", "space_group": "Fm-3m", "property": "surface energy and work function", "of": {"face": "(1 1 1)", "terminations": ["Ni, with Ti at 0.88 Å beneath it as cut", "Ti, with Ir at 0.88 Å beneath it as cut"]}, "method": {"name": "r²SCAN on a slab", "program": "dft", "known_error": "In our r²SCAN tests, work functions were 0.2 eV too low on average and up to 0.7 (37 faces of 16 crystals), and five elements' mean surface energies within 21% of measurement; compounds' are untested."}, "notes": ["The slab has no spin, so any moment that Ni would take up at the face is left out.", "The surface stress is rough: in our test on one face of a metal, it went from 0.8 to 1.9 N/m with the mesh and the thickness.", "The cut breaks 24.8 Ti–Ni (2.64 Å), 18.6 Ni–Ir (3.05 Å), 18.6 Ti–Ti (3.05 Å) and 12.4 Ti–Ir (2.64 Å) bonds per nm², for the two new faces together.", "The slab's two sides differ, so its energy and stress are their means, and any pair of numbers is in the order of the terminations.", "The slab is bare and stoichiometric. A learned potential (PET-OMat) chose its cut and starting positions, from which r²SCAN relaxed it, with its middle held. A reconstruction may have been missed, and no other thickness was tried.", "The values leave out spin–orbit coupling."], "values": {"mean_surface_energy_J_per_m2": 1.9, "work_function_eV": [3.86, 2.96], "mean_tensile_surface_stress_averaged_over_directions_N_per_m": 2.3, "outer_atoms_move_out_from_slab_middle_A": [{"Ni": -0.44}, {"Ti": -0.08}]}, "structure": {"cell": {"a": 6.099}, "sites": [["Ti", "8c", 0.25, 0.25, 0.25], ["Ni", "4a", 0, 0, 0], ["Ir", "4b", 0.5, 0.5, 0.5]], "relaxed_in": "r²SCAN", "starting_structure": "a calculated one from the Alexandria database", "slab": {"atoms": 16, "thickness_A": 14.1, "surface_cell": {"a": 4.31, "b": 4.31, "gamma": 120.0}}}, "ground_state": {"method": "r²SCAN", "program": "dft", "energy_above_hull_meV_per_atom": 37, "magnetic_order": "none"}, "notes_on_the_results": {"notes": ["Another cut of this face gives 1.89 J/m²."]}, "run_times": {"this_property": ["The learned potential PET-OMat, first guess at the structure, which DFT may not use (4 atoms): 9 s on 4 vCPUs (AMD EPYC).", "The learned potential PET-OMat, screening and relaxations of candidate slabs, 3 runs (at most 112 atoms): from 37 s (1 face) to 1.7 min (8 faces) on 16 vCPUs, summing to 2.9 min.", "r²SCAN relaxation in a fixed cell, 5 runs (cell with vacuum): from 22 s (28 atoms, 54 k-points, 5 steps) to 1.7 min (40 atoms, 45 k-points, 6 steps) on 16 vCPUs, summing to 4.2 min.", "r²SCAN single point, 6 runs: from 23 s (28 atoms, 117 k-points, cell with vacuum) to 2.2 min (40 atoms, 91 k-points, cell with vacuum) on 16 vCPUs, summing to 5.6 min.", "r²SCAN single point, 4 runs: from 42 s (4 atoms, 3,211 k-points) to 86 s (4 atoms, 3,627 k-points) on 4 vCPUs (Intel Xeon), summing to 4.0 min.", "Together these used 3.7 vCPU-hours.", "These runs were for 5 cuts of its faces together."]}}